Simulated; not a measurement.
{"formula": "LaRuPd2Ga4", "space_group": "R-3m", "property": "relaxed structure and formation energy", "method": {"name": "r²SCAN", "program": "dft", "known_error": "On alloys and other crystals with few anions or none in our tests, it missed measured formation enthalpies by 0.05 eV per atom and volumes by 1.5% on average. Its competing phases and elements may have used any of our builds. Put on one zero, their energies agreed within 0.13 meV per atom in nine of ten, but about one magnetic run in fifty ended in another state."}, "notes": ["A learned potential took the relaxation's first steps, and DFT finished it. No distortion of lower symmetry was looked for, except any that an order of spins or orbitals brings, so the crystal may be unstable against one.", "The hull is built from a list of measured and predicted phases of these elements, in the same method. Most of those were relaxed by a learned potential and then loosely by DFT, which in a few left the potential's cell as it was.", "In our tests the cohesive energies of 22 transition metals missed by 0.4 eV per atom on average, and a compound carries its elements' errors in proportion.", "The states at the Fermi level are averaged over about 0.1 eV.", "A label such as Ga1 counts that element's sites, in the structure's order.", "Our list of phases has no other structure of this formula, so none was compared."], "structure": {"cell": {"a": 4.245, "c": 27.306}, "sites": [["La", "3a", 0, 0, 0], ["Ru", "3b", 0, 0, 0.5], ["Pd", "6c", 0, 0, 0.2325], ["Ga", "6c", 0, 0, 0.135], ["Ga", "6c", 0, 0, 0.4051]], "relaxed_in": "r²SCAN", "before_relaxation": {"source": "a calculated one from the Alexandria database", "space_group": "R-3m", "cell": {"a": 4.288, "c": 27.284}, "sites": [["La", "3a", 0, 0, 0], ["Ru", "3b", 0, 0, 0.5], ["Pd", "6c", 0, 0, 0.2337], ["Ga", "6c", 0, 0, 0.1345], ["Ga", "6c", 0, 0, 0.4036]]}}, "values": {"formation_energy_eV_per_atom": -0.642, "energy_above_hull_meV_per_atom": 77, "cohesive_energy_eV_per_atom": 4.37, "band_gap_eV": 0.0, "states_at_fermi_level_per_eV_per_atom": 0.42, "unenhanced_sommerfeld_coefficient_mJ_per_K2_per_mol_of_atoms": 1.0, "density_g_per_cm3": 8.55, "volume_Å3_per_atom": 17.75, "magnetic_order": "none", "dimensions_of_bonding": 3, "is_polar": false, "nearest_neighbours_Å": {"Pd–Ga": 2.58, "Ru–Ga": 2.59, "La–Ga": 3.14}, "neighbours": {"La": "6 Ga at 3.14 Å [octahedron, angles 85 to 95°]", "Ru": "8 Ga (2 at 2.59 and 6 at 2.60 Å) and 6 Pd at 3.04 Å", "Pd": "7 Ga (3 at 2.58, 3 at 2.62 and 1 at 2.66 Å) and 3 Ru at 3.04 Å", "Ga1": "3 Ru at 2.60 Å, 4 Pd (3 at 2.62 and 1 at 2.66 Å) and 6 Ga at 3.00 Å", "Ga2": "3 Pd at 2.58 Å, 1 Ru at 2.59 Å, 3 Ga at 3.00 Å and 3 La at 3.14 Å"}, "shortest_distances_of_other_pairs_Å": {"La–Pd": 3.69}, "lowest_mixture_of_other_formulas": [{"formula": "La2Pd3Ga5", "space_group": "Ibam", "share_of_atoms": 0.625, "formation_energy_eV_per_atom": -0.854, "structure_is_from": "Alexandria"}, {"formula": "Ru2PdGa3", "space_group": "Cmmm", "share_of_atoms": 0.375, "formation_energy_eV_per_atom": -0.494, "structure_is_by_analogy": true}], "energy_above_that_mixture_meV_per_atom": 77}, "notes_on_the_results": {"notes": ["The formation energy is relative to double hcp La, hcp Ru, fcc Pd (ferromagnetic in r²SCAN, unlike the real metal; the moments lower that metal by about 10 meV per Pd atom) and α-Ga.", "No lower state came from starting with parallel or opposed spins."]}, "run_times": {"relaxation_and_ground_state": ["The learned potential PET-MAD, first guess at the structure, which DFT may not use (8 atoms): 15 s on 4 vCPUs (Intel Xeon).", "r²SCAN single point, 7 runs (8 atoms): from 7 s (392 k-points, light settings) to 14 s (722 k-points) on 4 vCPUs (AMD EPYC), summing to 76 s.", "r²SCAN single point, 3 runs (16 atoms, spin-polarised, light settings): from 13 s (169 k-points) to 23 s (196 k-points) on 16 vCPUs (AMD EPYC), summing to 50 s.", "r²SCAN relaxation (8 atoms, 338 k-points, 5 steps): 8 s on 16 vCPUs (AMD EPYC).", "r²SCAN single point with band energies (8 atoms, 392 k-points, bands at 180 k-points): 9 s on 16 vCPUs (AMD EPYC).", "Together these used 24 vCPU-minutes."]}}